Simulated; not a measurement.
{"formula": "BiZnInF6", "space_group": "P312", "property": "refractive index and optical absorption", "method": {"name": "r²SCAN by independent particles, moved to HSE06's gap, without excitons, local fields, phonons or spin–orbit coupling", "program": "dft", "known_error": "In our tests on 54 crystals with direct gaps over 1.2 eV, it missed the refractive index measured below the gap by 3% on average, while Abbe numbers were about a quarter too high, and absorption near the edge was often only half the measured."}, "notes": ["The onsets share the error of HSE06's gap. In our tests on 56 compounds of Tl, Pb or Bi, HSE06 without spin–orbit coupling missed the measured gap by 0.5 eV on average, and was usually too wide.", "Coordinates of k are in the reciprocal axes of the conventional cell.", "The remaining notes are on the crystal's structure and ground state.", "Without spin–orbit coupling, the gap in r²SCAN of a compound of Pb, Bi or Po can be far wider than the real one, as it is in PbTe and Bi₂Te₃.", "With spin–orbit coupling a gap in r²SCAN is usually too narrow, so it needn't be nearer the real one than the gap without."], "caution": "Some of these results are doubtful; see the notes after them.", "values": {"refractive_index_at_long_wavelengths": 1.71, "electronic_permittivity": 2.94, "refractive_index_at_589_nm": 1.76, "refractive_index_at_589_nm_by_polarisation": {"across c": 1.77, "along c": 1.75}, "birefringence_at_long_wavelengths": 0.026, "birefringence_at_589_nm": 0.024, "abbe_number": 21, "onset_of_direct_absorption_at_1_per_μm_eV": 4.5, "onset_above_band_gap_eV": 0.13, "onset_of_direct_absorption_at_10_per_μm_eV": 4.58, "direct_absorption_at_589_nm_per_μm": 0, "efficiency_of_an_ideal_solar_cell_0.5_μm_thick_by_direct_absorption_percent": 0.0}, "structure": {"cell": {"a": 5.84, "c": 5.622}, "sites": [["Bi", "1a", 0, 0, 0], ["Zn", "1c", "1/3", "2/3", 0], ["In", "1f", "2/3", "1/3", 0.5], ["F", "6l", 0.0571, 0.3625, 0.2019]], "relaxed_in": "r²SCAN", "starting_structure": "a calculated one from the Alexandria database"}, "ground_state": {"method": "r²SCAN", "program": "dft", "energy_above_hull_meV_per_atom": 178, "magnetic_order": "none"}, "notes_on_the_results": {"notes": ["Every transition is moved up by 0.69 eV, which makes the least direct gap 4.50 eV, as in HSE06. The band gap in HSE06 is 4.37 eV, and without phonons nothing is absorbed between the two.", "The transition across r²SCAN's least direct gap, at a point near k = (0.65, −0.33, 0.09), is allowed: its Kane energy 2|p|²/m is 1.51 eV, as a mean over polarisations (2.3 across c and 0.00 along c).", "The polarisations' onsets lie close together: their spread, from where one reaches 1 per μm to where all do, is 0.05 eV.", "Up to 11 eV, the mean ε₂, smoothed by 0.1 eV, has 5 peaks, of which the lowest in energy and the most prominent are 3.6 at 4.8 eV, 2.2 at 5.3 eV, 4.5 at 6.6 eV and 2.4 at 8.5 eV.", "Spin–orbit coupling, which is left out, narrows the least direct gap by 0.84 eV, and may move the onsets by as much."]}, "run_times": {"this_property": ["HSE06 single point with band energies (9 atoms, 4×4×4 k-mesh, bands at 4 k-points): 25 s on 16 vCPUs (AMD EPYC).", "r²SCAN single point with independent-particle optics, 2 runs (9 atoms, 5×5×5 k-mesh): 15 s (1 k-point for the optics, 19 empty bands) and 6.2 min (34 empty bands, k·p interpolation between the k-points) on 4 vCPUs (AMD EPYC).", "Together these used 32 vCPU-minutes."]}}